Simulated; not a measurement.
{"formula": "CuHgZnF6", "space_group": "C2/c", "property": "electric field gradients and quadrupole couplings", "method": {"name": "r²SCAN+U (U = 3 eV on Cu)", "program": "dft", "known_error": "These runs use the DFT code's usual PAW data, as the ground state did."}, "notes": ["The gradients are for atoms at rest. Vzz is the tensor's principal value of largest size. A coupling is the size of eQVzz/h, for the isotope's tabulated quadrupole moment Q (Stone, IAEA, INDC(NDS)-0833, 2021). A site's number counts its element's sites in the structure's order.", "Spin–orbit coupling is left out, which can move the gradients at and beside Hg. In our tests it moved some heavy elements' by next to nothing, and Bi's in Bi₂Se₃ by over half.", "We haven't compared a gradient at Hg with measurement, so the known error doesn't cover it.", "The gradients are those of the magnetic state, whose order, uneven filling of the orbitals or slight distortion can give a site a gradient or an asymmetry that the structure's symmetry forbids. Where it makes a site's atoms differ, the largest is given. An NQR line leaves out the hyperfine field of that order, which would split it.", "The remaining notes are on the crystal's structure and ground state.", "In our tests on five chlorides and bromides, the gap in r²SCAN with a U was up to 1.5 eV too narrow. We have tested no fluoride, whose gap may be several eV too narrow.", "r²SCAN+U can choose the wrong magnetic order, or give one to a crystal that really has none.", "With a U, an order of the d orbitals can distort a crystal far more than it really does."], "caution": "The crystal's structure or ground state is in some doubt; see the notes after the results.", "structure": {"cell": {"a": 5.49, "b": 8.939, "c": 9.772, "beta": 90.89}, "sites": [["Cu", "4e", 0, 0.3387, 0.25], ["Hg", "4a", 0, 0, 0], ["Zn", "4e", 0, 0.6748, 0.25], ["F", "8f", 0.1343, 0.4992, 0.3591], ["F", "8f", 0.156, 0.1717, 0.8729], ["F", "8f", 0.1782, 0.189, 0.3513]], "relaxed_in": "r²SCAN+U (U = 3 eV on Cu)", "starting_structure": "a calculated one from the Alexandria database"}, "values": {"sites": {"Cu": {"Vzz_1e21_V_per_m2": -24.2, "asymmetry": 0.03, "isotope": "63Cu", "quadrupole_coupling_size_MHz": 129, "highest_NQR_line_MHz": 64.3}, "Hg": {"Vzz_1e21_V_per_m2": -22.4, "asymmetry": 0.13, "Vzz_axis": "towards a neighbouring F", "isotope": "201Hg", "quadrupole_coupling_size_MHz": 210, "highest_NQR_line_MHz": 105}, "Zn": {"Vzz_1e21_V_per_m2": 1.48, "asymmetry": 0.56, "isotope": "67Zn", "quadrupole_coupling_size_MHz": 4.36, "highest_NQR_line_MHz": 1.24}, "F1": {"Vzz_1e21_V_per_m2": -8.37, "asymmetry": 0.48}, "F2": {"Vzz_1e21_V_per_m2": 11.3, "asymmetry": 0.58}, "F3": {"Vzz_1e21_V_per_m2": -8.89, "asymmetry": 0.39}}}, "ground_state": {"method": "r²SCAN+U", "program": "dft", "energy_above_hull_meV_per_atom": 26, "magnetic_order": "ferromagnetic", "kind_of_order_is_decided_in_this_method": false}, "notes_on_the_results": {"notes": ["Among the atoms of Hg, Vzz lies along 2 different directions.", "The remaining notes are on the crystal's structure and ground state.", "The crystal's relaxation began in space group P-31c with 18 atoms in the primitive cell, and didn't keep that symmetry.", "The magnetic order is undecided, since the lowest states are too close to rank with confidence.", "The gap depends on the order: in r²SCAN+U and on the same k-points, another state, with opposed spins and no net moment, has a gap that is 0.11 eV wider.", "The electrons with a U may settle in several states, and this is the lowest that a search found in this cell."]}, "run_times": {"this_property": ["r²SCAN+U single point with electric field gradients (18 atoms, 180 k-points, spin-polarised): 89 s on 4 vCPUs (Intel Xeon)."]}}